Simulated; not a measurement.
{"formula": "Au3F8", "space_group": "P2_1/c", "property": "Mössbauer parameters", "of": {"nucleus": "197Au"}, "method": {"name": "r²SCAN+rVV10", "program": "dft", "known_error": "Those of linear gold(I) were 11 to 38% too small, and those of square-planar gold(III) up to 1.9 mm/s off, most of all where the measured one is near zero. These runs use the DFT code's usual PAW data, as the ground state did."}, "notes": ["The hyperfine field rests on the calculated magnetic order, leaves out its orbital and dipolar parts, which can be as large, and isn't given as a value. It has hardly been tested at this nucleus, and may be several times off.", "Spin–orbit coupling is left out, which can move the gradients at and beside Au. In our tests it moved some heavy elements' by next to nothing, and Bi's in Bi₂Se₃ by over half.", "The gradients are those of the magnetic state, whose order, uneven filling of the orbitals or slight distortion can give a site a gradient or an asymmetry that the structure's symmetry forbids.", "The line was fitted to shifts from −1.47 to +2.45 mm/s, so one outside that range may be further off.", "The remaining notes are on the crystal's structure and ground state.", "Without a U, the gap in r²SCAN+rVV10 of a compound with moments on an open d shell can be several times too narrow.", "r²SCAN+rVV10 can choose the wrong magnetic order, or give one to a crystal that really has none."], "caution": "The crystal's structure or ground state is in some doubt; see the notes after the results.", "structure": {"cell": {"a": 5.117, "b": 10.645, "c": 7.63, "beta": 132.19}, "sites": [["Au", "2a", 0, 0, 0], ["Au", "4e", 0.1346, 0.1805, 0.4523], ["F", "4e", 0.0545, 0.6553, 0.7052], ["F", "4e", 0.1832, 0.5976, 0.3599], ["F", "4e", 0.3384, 0.0223, 0.6067], ["F", "4e", 0.4178, 0.2306, 0.2468]], "relaxed_in": "r²SCAN+rVV10", "starting_structure": "a measured one from the Crystallography Open Database"}, "values": {"sites": {"Au1": {"isomer_shift_mm_per_s": null, "quadrupole_splitting_mm_per_s": -2.74, "Vzz_1e21_V_per_m2": -25.4, "asymmetry": 0.34, "Vzz_axis": "at 84° to its shortest bond (to F)", "contact_hyperfine_field_T": null}, "Au2": {"isomer_shift_mm_per_s": null, "quadrupole_splitting_mm_per_s": -2.71, "Vzz_1e21_V_per_m2": -25.5, "asymmetry": 0.13, "Vzz_axis": "at 89° to its shortest bond (to F)", "contact_hyperfine_field_T": null}}}, "ground_state": {"method": "r²SCAN+rVV10", "program": "dft", "energy_above_hull_meV_per_atom": 0, "magnetic_order": "ferromagnetic", "kind_of_order_is_decided_in_this_method": false}, "notes_on_the_results": {"notes": ["The parameters are for atoms at rest. Velocities are for the γ ray of 77.3 keV. The splitting has the sign of eQVzz, for the ground level's tabulated quadrupole moment Q of +547 mb (Stone, IAEA, INDC(NDS)-0833, 2021). A site's number counts its element's sites in the structure's order.", "At Au1 the isomer shift comes out as −6.11 mm/s.", "At Au1 the calculation gives a contact hyperfine field of −146.4 T, counted as positive along the crystal's net spin moment.", "At Au2 the isomer shift comes out as −1.02 mm/s.", "At Au2 the calculation gives a contact hyperfine field of −0.8 T, counted as positive along the crystal's net spin moment.", "By Löwdin's projections in the DFT code, Au1's d orbitals hold 9.22 electrons, and dxy + dx²−y² − (dxz + dyz)/2 − dz² is −0.59, with z along the axis of Vzz; Au2's d orbitals hold 8.83 electrons, and dxy + dx²−y² − (dxz + dyz)/2 − dz² is −0.90, with z along the axis of Vzz. These counts move charge from anions to cations, so they compare only between sites with like neighbours, and to about 0.03 electron. A positive imbalance makes Vzz more positive, but uneven p orbitals, which aren't counted, often outweigh it.", "The isomer shift is against a source in Pt, from the density at the nucleus by a straight line that is fitted to the measured shifts of 12 sites. It misses those by nearly a fifth of their range, so the shift isn't given as a value.", "The remaining notes are on the crystal's structure and ground state.", "The magnetic order is undecided, since the lowest states are too close to rank with confidence.", "The gap depends on the order: in r²SCAN+rVV10 and on the same k-points, another state, with opposed spins and no net moment, has a gap that is 0.07 eV wider."]}, "run_times": {"this_property": ["r²SCAN+rVV10 single point with electric field gradients (22 atoms, 128 k-points, spin-polarised): 30 s on 16 vCPUs (Intel Xeon).", "r²SCAN+rVV10 single point (22 atoms, 128 k-points, spin-polarised): 46 s on 16 vCPUs (AMD EPYC).", "Together these used 20 vCPU-minutes."]}}